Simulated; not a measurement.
{"material": "amorphous Al₀.₉Pr₀.₁O₁.₅ on 4H-SiC", "family": "amorphous insulators on GaN and silicon carbide", "design": {"channel": "4H-SiC", "host": "Al", "guest": "Pr", "share": 0.1, "nitrogen": 0}, "what": "one periodic stack of amorphous Al₀.₉Pr₀.₁O₁.₅ and 4H-SiC(0001), with two interfaces", "formula": "Al40Pr4C120H24O78Si120", "method": "Quenched from the melt with the learned potential PET-MAD, and partly relaxed in r²SCAN (our DFT code) with the channel's inner planes held. The barriers use this stack's line-up, HSE06 edges for the channel, and dielectric-dependent PBE0 edges for the vibrating glass. The channel is two mirrored halves, whose backs are capped with hydrogen and face each other across a gap.", "check_against_measurements": {"summary": "Barriers for holes were compared with 18 photoemission values from three groups, mostly of simple oxides on GaN. A change of insulator within one group's values was 0.63 eV off, against 1.03 eV for predicting no change, but among the metal oxides alone it was hardly better than predicting no change. Barriers for electrons failed the same check (1.6 eV off, no better than no change), and oxynitrides, the interface's own dipole and the other properties are unchecked.", "properties": {"barrier for holes": {"bar": "missed, with an error in a change of 0.63 eV, where 0.5 was allowed and predicting no change gives 1.03", "least_change_taken_as_resolved": "0.65 eV"}}, "failed": {"barrier for electrons": "an error in a change of 1.63 eV, against a bar of 0.50 and 1.60 for predicting no change"}}, "known_limit": "Against 12 measured cases on GaN and SiC, ten of this method's conduction edges were within about 0.8 eV, as often high as low. MgO's was about 3 eV too low, and that of an oxide of Al and Ti 1.5 eV too high. So a change in the barrier for electrons between insulators was no better than predicting none. Where our DFT code holds a lanthanide's 4f shell in the core, it uses pslibrary's PAW files with an added f projector. That projector was set by agreement with VASP, so a repeat in VASP isn't wholly independent.", "caveats": ["The learned potential treated Pr as La. DFT has Pr with its 4f shell in the core, so the edges leave out any 4f levels.", "By our own rule, a cell is partly crystallised if its cations' strongest Bragg peak is over half a perfect crystal's. Glassy ones have 0.15 to 0.4 of it, and some lie between.", "The hybrid's gaps of these glasses can miss those of real films by about 2 eV either way. Silica's is 9.9 eV against a measured 8.9 (Afanas'ev and Stesmans, 2000), and MgO's barriers on GaN are 2.3 eV for holes and 0.1 for electrons, against a measured 1.2 and 2.8 (Supardan and colleagues, 2019)."], "against_photoemission": "This very pair wasn't compared. In the check's Al₂O₃ on 4H-SiC, the insulator's conduction edge over the channel's valence edge is 0.82 eV below one group's measured value, and the barrier for holes is 0.71 eV above one group's measured value. This design may miss by another amount.", "quench_ps": 13.8, "partly_crystallised": false, "strongest_bragg_peak_of_the_cations": 0.317, "barriers_ev": {"electrons": 0.958, "holes": 2.895}, "r2scan_gap_at_one_k_point_ev": 2.966, "largest_force_left_ev_angstrom": 0.779, "structure_from_learned_potential": {"lattice_angstrom": [[9.228, 5.328, 0.0], [-9.228, 5.328, 0.0], [0.0, 0.0, 45.626]], "sites_fractional": [["Si", 0.9994, 0.5038, 0.5983], ["Si", 0.1666, 0.8411, 0.5992], ["Si", 0.9972, 0.0064, 0.6009], ["Si", 0.1658, 0.343, 0.5989], ["Si", 0.3321, 0.6746, 0.599], ["Si", 0.3265, 0.1676, 0.6042], ["Si", 0.4984, 0.5046, 0.603], ["Si", 0.6597, 0.8352, 0.6019], ["Si", 0.4969, 0.004, 0.6], ["Si", 0.6632, 0.3354, 0.603], ["Si", 0.8334, 0.6702, 0.6009], ["Si", 0.8296, 0.173, 0.5999], ["C", 0.1654, 0.672, 0.5855], ["C", 0.332, 0.0074, 0.5871], ["C", 0.1652, 0.1719, 0.5879], ["C", 0.3355, 0.5075, 0.5867], ["C", 0.4989, 0.8379, 0.5864], ["C", 0.4947, 0.3352, 0.5895], ["C", 0.6654, 0.6705, 0.5885], ["C", 0.8281, 0.0017, 0.588], ["C", 0.6635, 0.1707, 0.5869], ["C", 0.8306, 0.5019, 0.5872], ["C", 0.9976, 0.8394, 0.5868], ["C", 0.997, 0.3368, 0.5855], ["Si", 0.1665, 0.6675, 0.5447], ["Si", 0.3333, 0.0021, 0.5456], ["Si", 0.1671, 0.1673, 0.5459], ["Si", 0.3344, 0.5013, 0.5454], ["Si", 0.5002, 0.834, 0.5452], ["Si", 0.4984, 0.3331, 0.5468], ["Si", 0.6663, 0.6673, 0.5461], ["Si", 0.832, 0.9995, 0.5458], ["Si", 0.6661, 0.1678, 0.5456], ["Si", 0.8323, 0.4998, 0.5456], ["Si", 0.9993, 0.8345, 0.5455], ["Si", 0.9992, 0.3338, 0.5447], ["C", 0.1667, 0.5, 0.5318], ["C", 0.3333, 0.8333, 0.5318], ["C", 0.1667, 1.0, 0.5318], ["C", 0.3333, 0.3333, 0.5318], ["C", 0.5, 0.6667, 0.5318], ["C", 0.5, 0.1667, 0.5318], ["C", 0.6667, 0.5, 0.5318], ["C", 0.8333, 0.8333, 0.5318], ["C", 0.6667, 1.0, 0.5318], ["C", 0.8333, 0.3333, 0.5318], ["C", 0.0, 0.6667, 0.5318], ["C", 0.0, 0.1667, 0.5318], ["Si", 0.1667, 0.5, 0.4903], ["Si", 0.3333, 0.8333, 0.4903], ["Si", 0.1667, 1.0, 0.4903], ["Si", 0.3333, 0.3333, 0.4903], ["Si", 0.5, 0.6667, 0.4903], ["Si", 0.5, 0.1667, 0.4903], ["Si", 0.6667, 0.5, 0.4903], ["Si", 0.8333, 0.8333, 0.4903], ["Si", 0.6667, 1.0, 0.4903], ["Si", 0.8333, 0.3333, 0.4903], ["Si", 0.0, 0.6667, 0.4903], ["Si", 0.0, 0.1667, 0.4903], ["C", 0.1667, 0.6667, 0.4764], ["C", 0.3333, 0.0, 0.4764], ["C", 0.1667, 0.1667, 0.4764], ["C", 0.3333, 0.5, 0.4764], ["C", 0.5, 0.8333, 0.4764], ["C", 0.5, 0.3333, 0.4764], ["C", 0.6667, 0.6667, 0.4764], ["C", 0.8333, 0.0, 0.4764], ["C", 0.6667, 0.1667, 0.4764], ["C", 0.8333, 0.5, 0.4764], ["C", 0.0, 0.8333, 0.4764], ["C", 0.0, 0.3333, 0.4764], ["Si", 0.1667, 0.6667, 0.4351], ["Si", 0.3333, 0.0, 0.4351], ["Si", 0.1667, 0.1667, 0.4351], ["Si", 0.3333, 0.5, 0.4351], ["Si", 0.5, 0.8333, 0.4351], ["Si", 0.5, 0.3333, 0.4351], ["Si", 0.6667, 0.6667, 0.4351], ["Si", 0.8333, 0.0, 0.4351], ["Si", 0.6667, 0.1667, 0.4351], ["Si", 0.8333, 0.5, 0.4351], ["Si", 0.0, 0.8333, 0.4351], ["Si", 0.0, 0.3333, 0.4351], ["C", 1.0, 0.5, 0.4214], ["C", 0.1667, 0.8333, 0.4214], ["C", 0.0, 0.0, 0.4214], ["C", 0.1667, 0.3333, 0.4214], ["C", 0.3333, 0.6667, 0.4214], ["C", 0.3333, 0.1667, 0.4214], ["C", 0.5, 0.5, 0.4214], ["C", 0.6667, 0.8333, 0.4214], ["C", 0.5, 1.0, 0.4214], ["C", 0.6667, 0.3333, 0.4214], ["C", 0.8333, 0.6667, 0.4214], ["C", 0.8333, 0.1667, 0.4214], ["Si", 1.0, 0.5, 0.3799], ["Si", 0.1667, 0.8333, 0.3799], ["Si", 0.0, 0.0, 0.3799], ["Si", 0.1667, 0.3333, 0.3799], ["Si", 0.3333, 0.6667, 0.3799], ["Si", 0.3333, 0.1667, 0.3799], ["Si", 0.5, 0.5, 0.3799], ["Si", 0.6667, 0.8333, 0.3799], ["Si", 0.5, 1.0, 0.3799], ["Si", 0.6667, 0.3333, 0.3799], ["Si", 0.8333, 0.6667, 0.3799], ["Si", 0.8333, 0.1667, 0.3799], ["C", 0.1667, 0.6667, 0.3661], ["C", 0.3333, 0.0, 0.3661], ["C", 0.1667, 0.1667, 0.3661], ["C", 0.3333, 0.5, 0.3661], ["C", 0.5, 0.8333, 0.3661], ["C", 0.5, 0.3333, 0.3661], ["C", 0.6667, 0.6667, 0.3661], ["C", 0.8333, 0.0, 0.3661], ["C", 0.6667, 0.1667, 0.3661], ["C", 0.8333, 0.5, 0.3661], ["C", 0.0, 0.8333, 0.3661], ["C", 0.0, 0.3333, 0.3661], ["H", 0.1667, 0.6667, 0.3426], ["H", 0.3333, 0.0, 0.3426], ["H", 0.1667, 0.1667, 0.3426], ["H", 0.3333, 0.5, 0.3426], ["H", 0.5, 0.8333, 0.3426], ["H", 0.5, 0.3333, 0.3426], ["H", 0.6667, 0.6667, 0.3426], ["H", 0.8333, 0.0, 0.3426], ["H", 0.6667, 0.1667, 0.3426], ["H", 0.8333, 0.5, 0.3426], ["H", 0.0, 0.8333, 0.3426], ["H", 0.0, 0.3333, 0.3426], ["Si", 0.003, 0.5027, 0.0004], ["Si", 0.1786, 0.8354, 0.9987], ["Si", 0.0105, 0.0066, 0.0002], ["Si", 0.169, 0.3343, 0.0009], ["Si", 0.338, 0.6648, 0.0019], ["Si", 0.3367, 0.1698, 0.0013], ["Si", 0.5046, 0.4974, 0.9971], ["Si", 0.6781, 0.8322, 0.9969], ["Si", 0.5058, 0.0058, 0.0009], ["Si", 0.6755, 0.3374, 0.999], ["Si", 0.8417, 0.6694, 0.9993], ["Si", 0.8325, 0.1676, 0.0017], ["C", 0.1709, 0.6678, 0.014], ["C", 0.3375, 0.0011, 0.0142], ["C", 0.1716, 0.1712, 0.0152], ["C", 0.3396, 0.4997, 0.0135], ["C", 0.5081, 0.8362, 0.0119], ["C", 0.5075, 0.3357, 0.0129], ["C", 0.6714, 0.6655, 0.0122], ["C", 0.8381, 0.0003, 0.0131], ["C", 0.6676, 0.1702, 0.0147], ["C", 0.8379, 0.5025, 0.0135], ["C", 0.0092, 0.836, 0.0123], ["C", 0.002, 0.3358, 0.0142], ["Si", 0.1669, 0.667, 0.0554], ["Si", 0.3336, 0.9998, 0.0554], ["Si", 0.1671, 0.1675, 0.0557], ["Si", 0.3349, 0.4996, 0.0551], ["Si", 0.5022, 0.8341, 0.0547], ["Si", 0.5018, 0.3344, 0.0547], ["Si", 0.6672, 0.6664, 0.0543], ["Si", 0.8338, 0.9994, 0.0548], ["Si", 0.6661, 0.1675, 0.0557], ["Si", 0.8336, 0.5002, 0.0552], ["Si", 0.0019, 0.8338, 0.0546], ["Si", 0.0004, 0.3339, 0.0554], ["C", 0.1667, 0.5, 0.0689], ["C", 0.3333, 0.8333, 0.0689], ["C", 0.1667, 1.0, 0.0689], ["C", 0.3333, 0.3333, 0.0689], ["C", 0.5, 0.6667, 0.0689], ["C", 0.5, 0.1667, 0.0689], ["C", 0.6667, 0.5, 0.0689], ["C", 0.8333, 0.8333, 0.0689], ["C", 0.6667, 1.0, 0.0689], ["C", 0.8333, 0.3333, 0.0689], ["C", 0.0, 0.6667, 0.0689], ["C", 0.0, 0.1667, 0.0689], ["Si", 0.1667, 0.5, 0.1104], ["Si", 0.3333, 0.8333, 0.1104], ["Si", 0.1667, 1.0, 0.1104], ["Si", 0.3333, 0.3333, 0.1104], ["Si", 0.5, 0.6667, 0.1104], ["Si", 0.5, 0.1667, 0.1104], ["Si", 0.6667, 0.5, 0.1104], ["Si", 0.8333, 0.8333, 0.1104], ["Si", 0.6667, 1.0, 0.1104], ["Si", 0.8333, 0.3333, 0.1104], ["Si", 0.0, 0.6667, 0.1104], ["Si", 0.0, 0.1667, 0.1104], ["C", 0.1667, 0.6667, 0.1242], ["C", 0.3333, 0.0, 0.1242], ["C", 0.1667, 0.1667, 0.1242], ["C", 0.3333, 0.5, 0.1242], ["C", 0.5, 0.8333, 0.1242], ["C", 0.5, 0.3333, 0.1242], ["C", 0.6667, 0.6667, 0.1242], ["C", 0.8333, 0.0, 0.1242], ["C", 0.6667, 0.1667, 0.1242], ["C", 0.8333, 0.5, 0.1242], ["C", 0.0, 0.8333, 0.1242], ["C", 0.0, 0.3333, 0.1242], ["Si", 0.1667, 0.6667, 0.1656], ["Si", 0.3333, 0.0, 0.1656], ["Si", 0.1667, 0.1667, 0.1656], ["Si", 0.3333, 0.5, 0.1656], ["Si", 0.5, 0.8333, 0.1656], ["Si", 0.5, 0.3333, 0.1656], ["Si", 0.6667, 0.6667, 0.1656], ["Si", 0.8333, 0.0, 0.1656], ["Si", 0.6667, 0.1667, 0.1656], ["Si", 0.8333, 0.5, 0.1656], ["Si", 0.0, 0.8333, 0.1656], ["Si", 0.0, 0.3333, 0.1656], ["C", 1.0, 0.5, 0.1792], ["C", 0.1667, 0.8333, 0.1792], ["C", 0.0, 0.0, 0.1792], ["C", 0.1667, 0.3333, 0.1792], ["C", 0.3333, 0.6667, 0.1792], ["C", 0.3333, 0.1667, 0.1792], ["C", 0.5, 0.5, 0.1792], ["C", 0.6667, 0.8333, 0.1792], ["C", 0.5, 1.0, 0.1792], ["C", 0.6667, 0.3333, 0.1792], ["C", 0.8333, 0.6667, 0.1792], ["C", 0.8333, 0.1667, 0.1792], ["Si", 1.0, 0.5, 0.2207], ["Si", 0.1667, 0.8333, 0.2207], ["Si", 0.0, 0.0, 0.2207], ["Si", 0.1667, 0.3333, 0.2207], ["Si", 0.3333, 0.6667, 0.2207], ["Si", 0.3333, 0.1667, 0.2207], ["Si", 0.5, 0.5, 0.2207], ["Si", 0.6667, 0.8333, 0.2207], ["Si", 0.5, 1.0, 0.2207], ["Si", 0.6667, 0.3333, 0.2207], ["Si", 0.8333, 0.6667, 0.2207], ["Si", 0.8333, 0.1667, 0.2207], ["C", 0.1667, 0.6667, 0.2346], ["C", 0.3333, 0.0, 0.2346], ["C", 0.1667, 0.1667, 0.2346], ["C", 0.3333, 0.5, 0.2346], ["C", 0.5, 0.8333, 0.2346], ["C", 0.5, 0.3333, 0.2346], ["C", 0.6667, 0.6667, 0.2346], ["C", 0.8333, 0.0, 0.2346], ["C", 0.6667, 0.1667, 0.2346], ["C", 0.8333, 0.5, 0.2346], ["C", 0.0, 0.8333, 0.2346], ["C", 0.0, 0.3333, 0.2346], ["H", 0.1667, 0.6667, 0.258], ["H", 0.3333, 0.0, 0.258], ["H", 0.1667, 0.1667, 0.258], ["H", 0.3333, 0.5, 0.258], ["H", 0.5, 0.8333, 0.258], ["H", 0.5, 0.3333, 0.258], ["H", 0.6667, 0.6667, 0.258], ["H", 0.8333, 0.0, 0.258], ["H", 0.6667, 0.1667, 0.258], ["H", 0.8333, 0.5, 0.258], ["H", 0.0, 0.8333, 0.258], ["H", 0.0, 0.3333, 0.258], ["O", 0.8744, 0.0805, 0.7892], ["O", 0.0311, 0.0223, 0.9651], ["O", 0.8946, 0.6157, 0.7214], ["O", 0.5603, 0.4105, 0.711], ["Al", 0.7169, 0.5761, 0.7151], ["O", 0.1423, 0.3714, 0.8673], ["Al", 0.4894, 0.8609, 0.6593], ["Al", 0.5755, 0.6636, 0.663], ["O", 0.4558, 0.8284, 0.915], ["O", 0.8398, 0.022, 0.8851], ["O", 0.9191, 0.8653, 0.9197], ["O", 0.8366, 0.1818, 0.6354], ["O", 0.7078, 0.5436, 0.921], ["O", 0.5631, 0.8802, 0.8604], ["Al", 0.0364, 0.7884, 0.7081], ["O", 0.8249, 0.827, 0.8534], ["Al", 0.6935, 0.008, 0.7782], ["Al", 0.9422, 0.9157, 0.8833], ["O", 0.6566, 0.3285, 0.6382], ["O", 0.7034, 0.0615, 0.7404], ["O", 0.3292, 0.167, 0.9664], ["O", 0.6417, 0.8194, 0.7793], ["O", 0.0308, 0.2199, 0.7335], ["Al", 0.9995, 0.6477, 0.8701], ["Al", 0.3863, 0.9059, 0.8076], ["O", 0.2252, 0.8499, 0.7851], ["O", 0.067, 0.8309, 0.8772], ["Al", 0.6042, 0.1741, 0.9391], ["Al", 0.9392, 0.1381, 0.6567], ["Al", 0.3292, 0.4223, 0.8667], ["O", 0.892, 0.7787, 0.7915], ["O", 0.8713, 0.335, 0.7059], ["O", 0.1004, 0.2166, 0.6766], ["Al", 0.0115, 0.682, 0.6485], ["O", 0.1613, 0.3681, 0.6337], ["O", 0.853, 0.6643, 0.9631], ["Al", 0.2913, 0.1021, 0.74], ["O", 0.4892, 0.2267, 0.921], ["O", 0.6309, 0.8239, 0.6394], ["Al", 0.3181, 0.6208, 0.7139], ["Al", 0.5035, 0.6778, 0.8004], ["O", 0.8053, 0.1663, 0.9673], ["O", 0.6324, 0.7441, 0.9024], ["O", 0.1627, 0.6369, 0.8646], ["O", 0.5002, 0.0081, 0.9635], ["O", 0.6821, 0.1095, 0.9145], ["O", 0.4504, 0.0972, 0.7319], ["Al", 0.521, 0.9846, 0.726], ["O", 0.4143, 0.4473, 0.9026], ["O", 0.3249, 0.661, 0.9658], ["O", 0.6955, 0.8203, 0.9612], ["O", 0.4226, 0.5168, 0.7811], ["Al", 0.1391, 0.473, 0.9461], ["O", 0.4014, 0.7984, 0.7365], ["Al", 0.3724, 0.828, 0.9482], ["O", 0.3428, 0.3368, 0.8354], ["Al", 0.3539, 0.7528, 0.8542], ["Al", 0.628, 0.7509, 0.8609], ["O", 0.5494, 0.0203, 0.792], ["O", 0.8507, 0.6695, 0.6366], ["O", 0.0675, 0.6757, 0.6836], ["Al", 0.8557, 0.5242, 0.9383], ["O", 0.4133, 0.6212, 0.8664], ["O", 0.306, 0.1516, 0.6414], ["O", 0.5337, 0.989, 0.688], ["Al", 0.7678, 0.7748, 0.7641], ["O", 0.6987, 0.3435, 0.9617], ["Pr", 0.1979, 0.0236, 0.9313], ["O", 0.2492, 0.5707, 0.9161], ["O", 0.4564, 0.7045, 0.684], ["O", 0.181, 0.8856, 0.7309], ["O", 0.5038, 0.4871, 0.9614], ["O", 0.2135, 0.8402, 0.9616], ["O", 0.1588, 0.3417, 0.9653], ["O", 0.8666, 0.8801, 0.7352], ["O", 0.7185, 0.7058, 0.6885], ["O", 0.8323, 0.0423, 0.6884], ["Al", 0.8554, 0.1727, 0.7173], ["O", 0.1647, 0.4992, 0.6892], ["Al", 0.0351, 0.1484, 0.7683], ["Pr", 0.5236, 0.2137, 0.6779], ["O", 0.1574, 0.8374, 0.6346], ["Al", 0.1773, 0.5191, 0.6513], ["Al", 0.4337, 0.6384, 0.9073], ["O", 0.1314, 0.0783, 0.8777], ["Al", 0.6389, 0.9526, 0.8955], ["O", 0.2616, 0.1693, 0.7051], ["Al", 0.5216, 0.4061, 0.9275], ["Al", 0.1553, 0.0858, 0.6675], ["Al", 0.189, 0.297, 0.7093], ["Al", 0.1, 0.4834, 0.8908], ["O", 0.4881, 0.9908, 0.6353], ["O", 0.3269, 0.6813, 0.6359], ["O", 0.1245, 0.0439, 0.7636], ["Al", 0.8483, 0.8908, 0.6981], ["O", 0.6537, 0.6031, 0.7492], ["O", 0.1464, 0.6003, 0.7364], ["Pr", 0.0262, 0.1635, 0.8391], ["O", 0.3265, 0.9187, 0.844], ["O", 0.1416, 0.2758, 0.7946], ["O", 0.8801, 0.6011, 0.8411], ["Al", 0.008, 0.5175, 0.7086], ["Al", 0.8089, 0.699, 0.8267], ["Al", 0.0878, 0.9065, 0.7893], ["O", 0.5029, 0.5182, 0.639], ["O", 0.3751, 0.2748, 0.7635], ["Al", 0.4716, 0.4484, 0.7452], ["O", 0.9593, 0.5489, 0.9038], ["O", 0.0008, 0.0294, 0.6373], ["Al", 0.2348, 0.7776, 0.7499], ["O", 0.3871, 0.739, 0.815], ["O", 0.0136, 0.3532, 0.9191], ["O", 0.6164, 0.6542, 0.8268], ["O", 0.1233, 0.9974, 0.8225], ["O", 0.0189, 0.9136, 0.6854], ["Al", 0.3272, 0.3424, 0.7969], ["Pr", 0.9212, 0.1238, 0.9324], ["Al", 0.1929, 0.9698, 0.8545], ["O", 0.0053, 0.5127, 0.9635], ["O", 0.0222, 0.5259, 0.6352], ["O", 0.3351, 0.4641, 0.7237], ["Al", 0.7533, 0.7275, 0.9346]]}, "structure_after_r2scan": {"lattice_angstrom": [[9.228, 5.328, 0.0], [-9.228, 5.328, 0.0], [0.0, 0.0, 45.626]], "sites_fractional": [["Si", 0.9966, 0.4994, 0.5984], ["Si", 0.1641, 0.8353, 0.5998], ["Si", 0.9942, 0.9991, 0.6004], ["Si", 0.1637, 0.337, 0.5993], ["Si", 0.3291, 0.6686, 0.5988], ["Si", 0.324, 0.161, 0.6039], ["Si", 0.4954, 0.4973, 0.6021], ["Si", 0.6569, 0.8276, 0.6018], ["Si", 0.4955, 0.9979, 0.6005], ["Si", 0.6599, 0.3287, 0.6034], ["Si", 0.8312, 0.6646, 0.6009], ["Si", 0.8285, 0.167, 0.6006], ["C", 0.1633, 0.6676, 0.5856], ["C", 0.3305, 0.0013, 0.5874], ["C", 0.1627, 0.1665, 0.588], ["C", 0.3327, 0.5021, 0.5865], ["C", 0.4968, 0.8325, 0.5865], ["C", 0.4925, 0.329, 0.5892], ["C", 0.6636, 0.665, 0.5883], ["C", 0.8257, 0.9961, 0.5881], ["C", 0.6624, 0.1654, 0.5874], ["C", 0.8274, 0.4962, 0.5874], ["C", 0.9962, 0.8341, 0.5867], ["C", 0.9951, 0.3322, 0.5859], ["Si", 0.1662, 0.667, 0.5448], ["Si", 0.333, 0.001, 0.5458], ["Si", 0.1668, 0.1667, 0.5459], ["Si", 0.3338, 0.5005, 0.5454], ["Si", 0.4999, 0.8332, 0.5452], ["Si", 0.4981, 0.3318, 0.5467], ["Si", 0.6663, 0.6665, 0.5461], ["Si", 0.8313, 0.9985, 0.5459], ["Si", 0.666, 0.1668, 0.5459], ["Si", 0.8317, 0.4986, 0.5458], ["Si", 0.9992, 0.8336, 0.5455], ["Si", 0.9987, 0.333, 0.545], ["C", 0.1667, 0.5, 0.5318], ["C", 0.3333, 0.8333, 0.5318], ["C", 0.1667, 1.0, 0.5318], ["C", 0.3333, 0.3333, 0.5318], ["C", 0.5, 0.6667, 0.5318], ["C", 0.5, 0.1667, 0.5318], ["C", 0.6667, 0.5, 0.5318], ["C", 0.8333, 0.8333, 0.5318], ["C", 0.6667, 1.0, 0.5318], ["C", 0.8333, 0.3333, 0.5318], ["C", 0.0, 0.6667, 0.5318], ["C", 0.0, 0.1667, 0.5318], ["Si", 0.1667, 0.5, 0.4903], ["Si", 0.3333, 0.8333, 0.4903], ["Si", 0.1667, 1.0, 0.4903], ["Si", 0.3333, 0.3333, 0.4903], ["Si", 0.5, 0.6667, 0.4903], ["Si", 0.5, 0.1667, 0.4903], ["Si", 0.6667, 0.5, 0.4903], ["Si", 0.8333, 0.8333, 0.4903], ["Si", 0.6667, 1.0, 0.4903], ["Si", 0.8333, 0.3333, 0.4903], ["Si", 0.0, 0.6667, 0.4903], ["Si", 0.0, 0.1667, 0.4903], ["C", 0.1667, 0.6667, 0.4764], ["C", 0.3333, 0.0, 0.4764], ["C", 0.1667, 0.1667, 0.4764], ["C", 0.3333, 0.5, 0.4764], ["C", 0.5, 0.8333, 0.4764], ["C", 0.5, 0.3333, 0.4764], ["C", 0.6667, 0.6667, 0.4764], ["C", 0.8333, 0.0, 0.4764], ["C", 0.6667, 0.1667, 0.4764], ["C", 0.8333, 0.5, 0.4764], ["C", 0.0, 0.8333, 0.4764], ["C", 0.0, 0.3333, 0.4764], ["Si", 0.1667, 0.6667, 0.4351], ["Si", 0.3333, 0.0, 0.4351], ["Si", 0.1667, 0.1667, 0.4351], ["Si", 0.3333, 0.5, 0.4351], ["Si", 0.5, 0.8333, 0.4351], ["Si", 0.5, 0.3333, 0.4351], ["Si", 0.6667, 0.6667, 0.4351], ["Si", 0.8333, 0.0, 0.4351], ["Si", 0.6667, 0.1667, 0.4351], ["Si", 0.8333, 0.5, 0.4351], ["Si", 0.0, 0.8333, 0.4351], ["Si", 0.0, 0.3333, 0.4351], ["C", 1.0, 0.5, 0.4214], ["C", 0.1667, 0.8333, 0.4214], ["C", 0.0, 0.0, 0.4214], ["C", 0.1667, 0.3333, 0.4214], ["C", 0.3333, 0.6667, 0.4214], ["C", 0.3333, 0.1667, 0.4214], ["C", 0.5, 0.5, 0.4214], ["C", 0.6667, 0.8333, 0.4214], ["C", 0.5, 1.0, 0.4214], ["C", 0.6667, 0.3333, 0.4214], ["C", 0.8333, 0.6667, 0.4214], ["C", 0.8333, 0.1667, 0.4214], ["Si", 1.0, 0.5, 0.3799], ["Si", 0.1667, 0.8333, 0.3799], ["Si", 0.0, 0.0, 0.3799], ["Si", 0.1667, 0.3333, 0.3799], ["Si", 0.3333, 0.6667, 0.3799], ["Si", 0.3333, 0.1667, 0.3799], ["Si", 0.5, 0.5, 0.3799], ["Si", 0.6667, 0.8333, 0.3799], ["Si", 0.5, 1.0, 0.3799], ["Si", 0.6667, 0.3333, 0.3799], ["Si", 0.8333, 0.6667, 0.3799], ["Si", 0.8333, 0.1667, 0.3799], ["C", 0.1667, 0.6667, 0.3661], ["C", 0.3333, 0.0, 0.3661], ["C", 0.1667, 0.1667, 0.3661], ["C", 0.3333, 0.5, 0.3661], ["C", 0.5, 0.8333, 0.3661], ["C", 0.5, 0.3333, 0.3661], ["C", 0.6667, 0.6667, 0.3661], ["C", 0.8333, 0.0, 0.3661], ["C", 0.6667, 0.1667, 0.3661], ["C", 0.8333, 0.5, 0.3661], ["C", 0.0, 0.8333, 0.3661], ["C", 0.0, 0.3333, 0.3661], ["H", 0.1667, 0.6667, 0.3426], ["H", 0.3333, 0.0, 0.3426], ["H", 0.1667, 0.1667, 0.3426], ["H", 0.3333, 0.5, 0.3426], ["H", 0.5, 0.8333, 0.3426], ["H", 0.5, 0.3333, 0.3426], ["H", 0.6667, 0.6667, 0.3426], ["H", 0.8333, 0.0, 0.3426], ["H", 0.6667, 0.1667, 0.3426], ["H", 0.8333, 0.5, 0.3426], ["H", 0.0, 0.8333, 0.3426], ["H", 0.0, 0.3333, 0.3426], ["Si", 0.0009, 0.5003, 0.0006], ["Si", 0.1732, 0.8354, 0.9989], ["Si", 0.013, 0.0061, 0.9982], ["Si", 0.1651, 0.3327, 0.0006], ["Si", 0.3373, 0.6653, 0.0013], ["Si", 0.3412, 0.1794, 0.9996], ["Si", 0.5049, 0.5038, 0.9981], ["Si", 0.6754, 0.8331, 0.9985], ["Si", 0.5012, 0.9995, 0.0015], ["Si", 0.6718, 0.3358, 1.0], ["Si", 0.837, 0.6654, 0.0005], ["Si", 0.8282, 0.1669, 0.9995], ["C", 0.1693, 0.6678, 0.0135], ["C", 0.3355, 0.0048, 0.0129], ["C", 0.1724, 0.1708, 0.0141], ["C", 0.3364, 0.4989, 0.0133], ["C", 0.506, 0.8342, 0.0135], ["C", 0.5078, 0.34, 0.0134], ["C", 0.6704, 0.6671, 0.0136], ["C", 0.8401, 0.0037, 0.0118], ["C", 0.6649, 0.1673, 0.0143], ["C", 0.8365, 0.5002, 0.0142], ["C", 0.0051, 0.8346, 0.0122], ["C", 0.9977, 0.3328, 0.0138], ["Si", 0.1666, 0.6668, 0.0551], ["Si", 0.3331, 0.001, 0.0549], ["Si", 0.1674, 0.1672, 0.0551], ["Si", 0.3343, 0.4995, 0.0549], ["Si", 0.5017, 0.8334, 0.0551], ["Si", 0.5015, 0.3349, 0.0549], ["Si", 0.6668, 0.6664, 0.0549], ["Si", 0.8349, 0.0008, 0.0542], ["Si", 0.6661, 0.1669, 0.0555], ["Si", 0.8335, 0.4996, 0.0554], ["Si", 0.0012, 0.8338, 0.0545], ["Si", 0.9991, 0.3329, 0.0551], ["C", 0.1667, 0.5, 0.0689], ["C", 0.3333, 0.8333, 0.0689], ["C", 0.1667, 1.0, 0.0689], ["C", 0.3333, 0.3333, 0.0689], ["C", 0.5, 0.6667, 0.0689], ["C", 0.5, 0.1667, 0.0689], ["C", 0.6667, 0.5, 0.0689], ["C", 0.8333, 0.8333, 0.0689], ["C", 0.6667, 1.0, 0.0689], ["C", 0.8333, 0.3333, 0.0689], ["C", 0.0, 0.6667, 0.0689], ["C", 0.0, 0.1667, 0.0689], ["Si", 0.1667, 0.5, 0.1104], ["Si", 0.3333, 0.8333, 0.1104], ["Si", 0.1667, 1.0, 0.1104], ["Si", 0.3333, 0.3333, 0.1104], ["Si", 0.5, 0.6667, 0.1104], ["Si", 0.5, 0.1667, 0.1104], ["Si", 0.6667, 0.5, 0.1104], ["Si", 0.8333, 0.8333, 0.1104], ["Si", 0.6667, 1.0, 0.1104], ["Si", 0.8333, 0.3333, 0.1104], ["Si", 0.0, 0.6667, 0.1104], ["Si", 0.0, 0.1667, 0.1104], ["C", 0.1667, 0.6667, 0.1242], ["C", 0.3333, 0.0, 0.1242], ["C", 0.1667, 0.1667, 0.1242], ["C", 0.3333, 0.5, 0.1242], ["C", 0.5, 0.8333, 0.1242], ["C", 0.5, 0.3333, 0.1242], ["C", 0.6667, 0.6667, 0.1242], ["C", 0.8333, 0.0, 0.1242], ["C", 0.6667, 0.1667, 0.1242], ["C", 0.8333, 0.5, 0.1242], ["C", 0.0, 0.8333, 0.1242], ["C", 0.0, 0.3333, 0.1242], ["Si", 0.1667, 0.6667, 0.1656], ["Si", 0.3333, 0.0, 0.1656], ["Si", 0.1667, 0.1667, 0.1656], ["Si", 0.3333, 0.5, 0.1656], ["Si", 0.5, 0.8333, 0.1656], ["Si", 0.5, 0.3333, 0.1656], ["Si", 0.6667, 0.6667, 0.1656], ["Si", 0.8333, 0.0, 0.1656], ["Si", 0.6667, 0.1667, 0.1656], ["Si", 0.8333, 0.5, 0.1656], ["Si", 0.0, 0.8333, 0.1656], ["Si", 0.0, 0.3333, 0.1656], ["C", 1.0, 0.5, 0.1792], ["C", 0.1667, 0.8333, 0.1792], ["C", 0.0, 0.0, 0.1792], ["C", 0.1667, 0.3333, 0.1792], ["C", 0.3333, 0.6667, 0.1792], ["C", 0.3333, 0.1667, 0.1792], ["C", 0.5, 0.5, 0.1792], ["C", 0.6667, 0.8333, 0.1792], ["C", 0.5, 1.0, 0.1792], ["C", 0.6667, 0.3333, 0.1792], ["C", 0.8333, 0.6667, 0.1792], ["C", 0.8333, 0.1667, 0.1792], ["Si", 1.0, 0.5, 0.2207], ["Si", 0.1667, 0.8333, 0.2207], ["Si", 0.0, 0.0, 0.2207], ["Si", 0.1667, 0.3333, 0.2207], ["Si", 0.3333, 0.6667, 0.2207], ["Si", 0.3333, 0.1667, 0.2207], ["Si", 0.5, 0.5, 0.2207], ["Si", 0.6667, 0.8333, 0.2207], ["Si", 0.5, 1.0, 0.2207], ["Si", 0.6667, 0.3333, 0.2207], ["Si", 0.8333, 0.6667, 0.2207], ["Si", 0.8333, 0.1667, 0.2207], ["C", 0.1667, 0.6667, 0.2346], ["C", 0.3333, 0.0, 0.2346], ["C", 0.1667, 0.1667, 0.2346], ["C", 0.3333, 0.5, 0.2346], ["C", 0.5, 0.8333, 0.2346], ["C", 0.5, 0.3333, 0.2346], ["C", 0.6667, 0.6667, 0.2346], ["C", 0.8333, 0.0, 0.2346], ["C", 0.6667, 0.1667, 0.2346], ["C", 0.8333, 0.5, 0.2346], ["C", 0.0, 0.8333, 0.2346], ["C", 0.0, 0.3333, 0.2346], ["H", 0.1667, 0.6667, 0.258], ["H", 0.3333, 0.0, 0.258], ["H", 0.1667, 0.1667, 0.258], ["H", 0.3333, 0.5, 0.258], ["H", 0.5, 0.8333, 0.258], ["H", 0.5, 0.3333, 0.258], ["H", 0.6667, 0.6667, 0.258], ["H", 0.8333, 0.0, 0.258], ["H", 0.6667, 0.1667, 0.258], ["H", 0.8333, 0.5, 0.258], ["H", 0.0, 0.8333, 0.258], ["H", 0.0, 0.3333, 0.258], ["O", 0.8601, 0.0299, 0.79], ["O", 0.0458, 0.0199, 0.963], ["O", 0.8719, 0.5668, 0.7213], ["O", 0.5399, 0.369, 0.7092], ["Al", 0.6977, 0.5333, 0.7137], ["O", 0.147, 0.3137, 0.8682], ["Al", 0.4774, 0.837, 0.6584], ["Al", 0.5644, 0.6418, 0.6625], ["O", 0.3798, 0.8214, 0.9118], ["O", 0.8844, 0.9975, 0.8798], ["O", 0.8671, 0.8178, 0.9218], ["O", 0.836, 0.1687, 0.6362], ["O", 0.6804, 0.511, 0.9224], ["O", 0.528, 0.8162, 0.863], ["Al", 0.0058, 0.7547, 0.7114], ["O", 0.7735, 0.7316, 0.8618], ["Al", 0.6799, 0.9606, 0.7787], ["Al", 0.9126, 0.8464, 0.8858], ["O", 0.6482, 0.315, 0.6386], ["O", 0.6899, 0.0188, 0.741], ["O", 0.3604, 0.2148, 0.9641], ["O", 0.6282, 0.7721, 0.7774], ["O", 0.0158, 0.1705, 0.7346], ["Al", 0.9737, 0.5919, 0.8728], ["Al", 0.3676, 0.8497, 0.8089], ["O", 0.2088, 0.8004, 0.7864], ["O", 0.0388, 0.7788, 0.8786], ["Al", 0.6266, 0.1415, 0.9414], ["Al", 0.9287, 0.114, 0.6578], ["Al", 0.3279, 0.3526, 0.8678], ["O", 0.871, 0.7281, 0.7935], ["O", 0.8665, 0.2993, 0.7066], ["O", 0.092, 0.189, 0.6769], ["Al", 0.0066, 0.6767, 0.6502], ["O", 0.1613, 0.3598, 0.6341], ["O", 0.8311, 0.644, 0.9648], ["Al", 0.2727, 0.0549, 0.7405], ["O", 0.5019, 0.1837, 0.9228], ["O", 0.6234, 0.8072, 0.6394], ["Al", 0.3018, 0.5844, 0.7131], ["Al", 0.4872, 0.6335, 0.799], ["O", 0.793, 0.1627, 0.9642], ["O", 0.5745, 0.708, 0.9106], ["O", 0.1353, 0.5716, 0.8659], ["O", 0.4939, 0.9893, 0.9645], ["O", 0.6652, 0.0407, 0.915], ["O", 0.4324, 0.0513, 0.7345], ["Al", 0.5067, 0.9458, 0.7262], ["O", 0.3924, 0.3694, 0.9067], ["O", 0.3357, 0.6684, 0.9657], ["O", 0.6924, 0.822, 0.9631], ["O", 0.4065, 0.4735, 0.7797], ["Al", 0.0861, 0.4217, 0.9436], ["O", 0.3861, 0.7592, 0.7363], ["Al", 0.3485, 0.8176, 0.9486], ["O", 0.3427, 0.2871, 0.8338], ["Al", 0.3255, 0.6925, 0.8557], ["Al", 0.5898, 0.6873, 0.862], ["O", 0.5342, 0.9627, 0.7945], ["O", 0.8477, 0.6626, 0.6364], ["O", 0.0511, 0.6553, 0.6852], ["Al", 0.835, 0.5093, 0.9395], ["O", 0.3989, 0.551, 0.8699], ["O", 0.3002, 0.1363, 0.6412], ["O", 0.5188, 0.9586, 0.6882], ["Al", 0.7562, 0.7248, 0.7638], ["O", 0.6815, 0.3351, 0.9625], ["Pr", 0.2362, 0.0388, 0.9292], ["O", 0.2303, 0.517, 0.9176], ["O", 0.4437, 0.6762, 0.6836], ["O", 0.1597, 0.8448, 0.7328], ["O", 0.5175, 0.5099, 0.9614], ["O", 0.2019, 0.841, 0.9621], ["O", 0.1467, 0.3311, 0.9654], ["O", 0.8656, 0.8167, 0.7333], ["O", 0.7011, 0.6709, 0.6883], ["O", 0.8213, 0.0085, 0.6891], ["Al", 0.8436, 0.1366, 0.7186], ["O", 0.152, 0.4844, 0.6881], ["Al", 0.0226, 0.1061, 0.7701], ["Pr", 0.5056, 0.1761, 0.6758], ["O", 0.1529, 0.8313, 0.6355], ["Al", 0.1708, 0.5088, 0.6508], ["Al", 0.4032, 0.5441, 0.912], ["O", 0.1703, 0.0473, 0.8798], ["Al", 0.5538, 0.8745, 0.8998], ["O", 0.2441, 0.1226, 0.7053], ["Al", 0.5161, 0.3529, 0.9361], ["Al", 0.1411, 0.0531, 0.6662], ["Al", 0.1753, 0.249, 0.7106], ["Al", 0.0991, 0.4202, 0.8889], ["O", 0.4858, 0.9795, 0.6358], ["O", 0.322, 0.6742, 0.6358], ["O", 0.109, 0.9982, 0.7669], ["Al", 0.8347, 0.8545, 0.6973], ["O", 0.636, 0.5566, 0.7484], ["O", 0.1292, 0.5607, 0.7371], ["Pr", 0.0305, 0.1104, 0.8401], ["O", 0.3028, 0.8544, 0.8454], ["O", 0.131, 0.2373, 0.7951], ["O", 0.8626, 0.5481, 0.8422], ["Al", 0.9941, 0.4875, 0.7083], ["Al", 0.7826, 0.6415, 0.8291], ["Al", 0.0692, 0.854, 0.7912], ["O", 0.496, 0.5026, 0.6378], ["O", 0.3553, 0.2326, 0.7619], ["Al", 0.4532, 0.4061, 0.7436], ["O", 0.9319, 0.5147, 0.9077], ["O", 0.9929, 0.0106, 0.6371], ["Al", 0.2191, 0.7371, 0.7501], ["O", 0.3664, 0.6816, 0.8166], ["O", 0.9833, 0.2985, 0.9156], ["O", 0.5957, 0.6113, 0.8258], ["O", 0.0996, 0.9335, 0.8257], ["O", 0.0047, 0.8806, 0.6844], ["Al", 0.3156, 0.3005, 0.7958], ["Pr", 0.8841, 0.0536, 0.9302], ["Al", 0.1803, 0.9142, 0.8574], ["O", 0.9901, 0.4943, 0.9636], ["O", 0.0193, 0.5215, 0.6352], ["O", 0.3156, 0.4235, 0.7225], ["Al", 0.7054, 0.6833, 0.9398]]}, "definitions": "The barrier for holes is the channel's valence edge less the insulator's, and that for electrons is the insulator's conduction edge less the channel's. By our own rule, the glass's valence edge passes over one filled level for every 20 anions, which in oxides usually puts it 0.2 to 0.7 eV under the highest, and with nitrogen can put it further. Its conduction edge passes over up to as many empty levels that are spread over fewer than ten atoms.", "run_times": ["r²SCAN and HSE06 on the channel's crystal in our DFT code (8 atoms): 8 s on 16 vCPUs (Intel Xeon).", "melt, quench and vibrations of the glass with PET-MAD, 6 runs (120 atoms): 2,309 to 3,077 s each on 4 vCPUs (AMD EPYC).", "r²SCAN relaxation of the glass in our DFT code, 6 runs (120 atoms): 86 to 641 s each on 16 vCPUs (AMD EPYC, Intel Xeon).", "levels of the glass in our DFT code, once with HSE06 and twice with dielectric-dependent PBE0, 6 runs (120 atoms): 146 to 392 s each on 16 vCPUs (AMD EPYC, Intel Xeon).", "melt and quench of the insulator on the channel with PET-MAD, 10 runs (290 atoms): 682 to 1,990 s each on 16 vCPUs (AMD EPYC, Intel Xeon).", "r²SCAN relaxation of the stack in our DFT code, 10 runs (386 atoms): 260 to 548 s each on 16 vCPUs (Intel Xeon)."]}